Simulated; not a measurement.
{"formula": "C12H28Cl2CuN4O2", "space_group": "P-1", "property": "relaxed structure and formation energy", "method": {"name": "r²SCAN+rVV10", "program": "dft", "known_error": "On molecular and organic crystals with hydrogen in our tests, none with a Hubbard U, it put 14 formation energies 0.1 eV per atom below their measured enthalpies, and made volumes 5% too small, on average. Its competing phases and elements may have used any of our builds. Put on one zero, their energies agreed within 0.13 meV per atom in nine of ten, but about one magnetic run in fifty ended in another state."}, "notes": ["The hull is built from a list of measured and predicted phases of these elements, in the same method. Most of those were relaxed by a learned potential and then loosely by DFT, which in a few left the potential's cell as it was.", "In our tests the cohesive energies of 22 transition metals missed by 0.4 eV per atom on average, and a compound carries its elements' errors in proportion.", "The formation energy leaves out zero-point energy, which matters with so much hydrogen, and in our tests those of compounds rich in N–H bonds lay 0.06 to 0.19 eV per atom below their measured enthalpies.", "The cohesive energy is relative to free atoms, and not to free molecules.", "An organic compound can lie far above the hull and still keep, since its bonds change only over high barriers.", "The groups are judged by their atoms' distances, and leave out bonds to metals.", "A label such as N1 counts that element's sites, in the structure's order.", "The formation energy is relative to N₂ molecules, H₂ molecules, fcc Cu, graphite, O₂ molecules and Cl₂ molecules.", "Our list of phases has no other structure of this formula, so none was compared.", "r²SCAN binds monovalent Cu in halides too weakly against divalent Cu and the metal, by 0.3 to 0.5 eV for each Cu atom in our tests against measurement. So it makes the real CuCl, CuBr and CuI unstable, and halides with less Cu too stable.", "Its gap is called direct or indirect in the zone of the magnetic cell, which is twice as large as the crystal's primitive cell and folds its bands.", "Without a U, the gap in r²SCAN+rVV10 of a compound with moments on an open d shell can be several times too narrow.", "r²SCAN+rVV10 can choose the wrong magnetic order, or give one to a crystal that really has none."], "structure": {"cell": {"a": 6.443, "b": 7.712, "c": 8.575, "alpha": 95.85, "beta": 108.44, "gamma": 96.41}, "sites": [["N", "2i", 0.1659, 0.1492, 0.8922], ["N", "2i", 0.2283, 0.2554, 0.2488], ["H", "2i", 0.0463, 0.6159, 0.8368], ["H", "2i", 0.0743, 0.1511, 0.7715], ["H", "2i", 0.0805, 0.3904, 0.961], ["H", "2i", 0.1508, 0.8355, 0.6827], ["H", "2i", 0.1545, 0.6212, 0.5853], ["H", "2i", 0.1651, 0.5021, 0.343], ["H", "2i", 0.1515, 0.014, 0.4471], ["H", "2i", 0.3067, 0.0988, 0.8933], ["H", "2i", 0.3321, 0.4087, 0.9178], ["H", "2i", 0.3607, 0.1291, 0.6312], ["H", "2i", 0.4318, 0.4748, 0.2153], ["H", "2i", 0.4851, 0.3409, 0.4788], ["H", "2i", 0.4786, 0.1245, 0.3806], ["H", "2i", 0.4992, 0.2633, 0.1661], ["Cu", "1a", 0, 0, 0], ["C", "2i", 0.0476, 0.7106, 0.6139], ["C", "2i", 0.0755, 0.3699, 0.2809], ["C", "2i", 0.2316, 0.3332, 0.9766], ["C", "2i", 0.2464, 0.1436, 0.5101], ["C", "2i", 0.3616, 0.3372, 0.158], ["C", "2i", 0.3754, 0.2191, 0.4068], ["O", "2i", 0.0994, 0.2581, 0.5405], ["Cl", "2i", 0.3041, 0.8441, 0.0963]], "relaxed_in": "r²SCAN+rVV10", "before_relaxation": {"source": "a measured one from the Crystallography Open Database", "space_group": "P-1", "cell": {"a": 6.581, "b": 8.019, "c": 8.688, "alpha": 95.24, "beta": 108.94, "gamma": 96.71}, "sites": [["N", "2i", 0.164, 0.1466, 0.892], ["N", "2i", 0.2272, 0.2533, 0.2445], ["H", "2i", 0.0265, 0.6173, 0.8237], ["H", "2i", 0.0813, 0.1444, 0.7863], ["H", "2i", 0.0975, 0.3768, 0.9599], ["H", "2i", 0.1313, 0.8168, 0.6759], ["H", "2i", 0.1316, 0.6351, 0.5922], ["H", "2i", 0.1614, 0.4743, 0.3349], ["H", "2i", 0.1672, 0.0356, 0.4476], ["H", "2i", 0.2848, 0.1036, 0.8933], ["H", "2i", 0.3146, 0.3882, 0.9201], ["H", "2i", 0.354, 0.1261, 0.6072], ["H", "2i", 0.4062, 0.4505, 0.1998], ["H", "2i", 0.4652, 0.3235, 0.4604], ["H", "2i", 0.4657, 0.1406, 0.3794], ["H", "2i", 0.4802, 0.2768, 0.1634], ["Cu", "1a", 0, 0, 0], ["C", "2i", 0.0391, 0.7121, 0.6158], ["C", "2i", 0.0786, 0.3649, 0.279], ["C", "2i", 0.227, 0.3251, 0.9725], ["C", "2i", 0.251, 0.1445, 0.5038], ["C", "2i", 0.3542, 0.3328, 0.1522], ["C", "2i", 0.3728, 0.2189, 0.4003], ["O", "2i", 0.1085, 0.2534, 0.5354], ["Cl", "2i", 0.2989, 0.8525, 0.0945]]}}, "values": {"formation_energy_eV_per_atom": -0.268, "energy_above_hull_meV_per_atom": 163, "cohesive_energy_eV_per_atom": 4.14, "band_gap_eV": 1.27, "gap_is_direct": false, "least_direct_gap_eV": 1.31, "density_g_per_cm3": 1.65, "volume_Å3_per_atom": 8.11, "magnetic_order": "antiferromagnetic", "kind_of_order_is_decided_in_this_method": true, "net_moment_μB_per_formula_unit": 0.0, "covalent_groups_of_non_metals_per_formula_unit": {"C6H14N2O": 2}, "dimensions_of_bonding": 0, "is_polar": false, "nearest_neighbours_Å": {"N–H": 1.02, "H–C": 1.09, "C–O": 1.43, "N–C": 1.46, "N–Cu": 1.97, "Cu–Cl": 2.38}, "neighbours": {"N1": "2 H at 1.02 Å (108° apart), 1 C at 1.48 Å and 1 Cu at 1.97 Å (C–N–Cu 113°)", "N2": "3 C at 1.46 Å and 1 Cu at 2.67 Å", "H1, H3, H4, H5, H6, H7, H9, H10, H11, H12, H13 and H14": "1 C at 1.09 to 1.11 Å", "H2": "1 N at 1.02 Å, facing 1 O at 2.27 Å (N–H···O 141°)", "H8": "1 N at 1.02 Å, facing 1 Cl at 2.47 Å (N–H···Cl 148°)", "Cu": "4 N (2 at 1.97 and 2 at 2.67 Å, the nearest two 180° apart) and 2 Cl at 2.38 Å", "C1 and C4": "2 H at 1.09 to 1.10 Å (109° apart), 1 O at 1.43 Å and 1 C at 1.51 Å (O–C–C 112°)", "C2, C3, C5 and C6": "2 H at 1.09 to 1.11 Å (108° apart), 1 N at 1.46 to 1.48 Å and 1 C at 1.51 Å (N–C–C 110 to 113°)", "O": "2 C at 1.43 Å (109° apart)", "Cl": "1 Cu at 2.38 Å"}, "shortest_distances_of_other_pairs_Å": {"Cu–C": 2.88}, "lowest_mixture_of_other_formulas": [{"formula": "NH3·H2O", "space_group": "Pbca", "share_of_atoms": 0.286, "formation_energy_eV_per_atom": -0.675}, {"formula": "CH4", "space_group": "I-43m", "share_of_atoms": 0.255, "formation_energy_eV_per_atom": -0.258, "structure_is_from": "the Materials Project"}, {"formula": "NH4Cl", "space_group": "P-43m", "share_of_atoms": 0.245, "formation_energy_eV_per_atom": -0.706, "structure_is_from": "the Materials Project"}, {"formula": "C", "share_of_atoms": 0.194}, {"formula": "Cu", "share_of_atoms": 0.02}], "energy_above_that_mixture_meV_per_atom": 163}, "measured": ["Measured at an unlisted temperature: a = 6.581 Å, b = 8.019 Å, c = 8.688 Å, α = 95.24°, β = 108.94° and γ = 96.71° (Zeitschrift für Kristallographie - New Crystal Structures 224, 261, 2009; COD 8102436). The relaxed volume is 6.8% smaller. In the measured cell, the relaxed fractional coordinates put every atom but H within 0.10 Å of its measured place, and every H within 0.24 Å. A measured place of H is often rough, above all where it was found with X-rays, which hardly see H and put it too near the atom that it is bonded to."], "notes_on_the_results": {"notes": ["DFT reaches this structure both by itself and after a learned potential has taken the relaxation's first steps. No distortion of lower symmetry was looked for, except any that an order of spins or orbitals brings, so the crystal may be unstable against one.", "Its volume ends 7% smaller than in the measured structure from which it began. The calculation leaves out thermal and zero-point expansion.", "The strongest bonds, judged by their lengths, form separate CuC₁₂O₂N₄H₂₈Cl₂ groups, and the shortest contact between those is H–H at 2.13 Å. Between atoms other than H it is N–O at 3.12 Å."]}, "run_times": {"relaxation_and_ground_state": ["The learned potential PET-MAD, first guess at the structure, which DFT may not use (49 atoms): 50 s on 4 vCPUs (AMD EPYC).", "r²SCAN+rVV10 single point, 17 runs: from 5 s (49 atoms, 18 k-points, spin-polarised, light settings) to 14 s (98 atoms, 12 k-points, spin-polarised, light settings) on 16 vCPUs (AMD EPYC), summing to 2.8 min.", "r²SCAN+rVV10 relaxation, 5 runs (spin-polarised): from 26 s (49 atoms, 18 k-points, 8 steps) to 61 s (98 atoms, 60 k-points, 2 steps) on 16 vCPUs (AMD EPYC), summing to 3.2 min.", "r²SCAN+rVV10 single point with band energies, 2 runs (98 atoms, 60 k-points, spin-polarised): 70 s (bands at 36 k-points) and 1.9 min (bands at 70 k-points) on 16 vCPUs (AMD EPYC).", "Together these used 2.5 vCPU-hours."]}}